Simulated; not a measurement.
{"material": "amorphous SiO₂/largely crystalline HfO₂ with an oxide layer of 50% Al and 50% Ta, at 10.9×10¹⁴ cations/cm²", "family": "thinner and thicker dipole layers between amorphous silica and largely crystalline hafnia", "design": {"dopant": "Ta", "codopant": "Al", "share": 50, "cations": 12}, "added_cations_1e14_per_cm2": {"Al": 5.44, "Ta": 5.44}, "method": "Learned potentials made this structure. NEP89 quenched the two films, and PET-MAD relaxed them, and then, with every mass set to 25 u, melted the middle of the stack at 5000 K, held it at 3200 K for 4.5 ps, cooled it to 1400 K in 9 ps and then to 100 K, and relaxed it. r²SCAN at 500 eV (PAW, Γ point, dipole correction) then relaxed it for up to 12 steps, towards 0.12 eV/Å. Atoms tagged 0 stayed where the potentials put them, and those tagged 2 moved as one body. The undoped stacks' and crystalline oxides' values were calculated beforehand in the DFT code, with the same PAW files. A threshold shift is the vacuum step of a blank, which is the same stack with a layer of HfO₂, less this stack's. The blank's layer has as many cations as this one. What HSE06 adds to the blank is taken from a blank with eight. No cell was tested for whether bonds still join the silica to the hafnia.", "check_against_measurements": "At this dose the method failed its check. With La, Al and Y, mean shifts from the blank were 0.37 V off, where predicting no shift gives 0.29, though the three came out in the measured order. From the stack with no layer, which wasn't the check's zero, they were 0.20 V off. The measured values were interpolated or scaled from other doses, and the other elements and quantities are unchecked at this one. Measured with Al alone, in other stacks: +40 mV for each 10¹⁴/cm² (Suarez-Segovia et al., IEEE Electron Device Letters), and +0.12 V for 0.56 nm of its oxide (Zheng et al., IEEE Transactions on Electron Devices, 2022). Measured with Ta alone, in other stacks: about +0.1 V from a cap of unknown dose (Sato et al., VLSI Symposium 2008).", "limits": "There is no silicon channel, gate metal or fixed charge, and the layer was put at the interface by hand. The potentials have no explicit long-range electrostatics. PET-MAD's energies favour large dipoles more than r²SCAN's do, so it probably exaggerates differences between layers. The slab's free faces can set its gap. The melt's height is fixed by an assumed volume for each oxide, which the added thickness mostly repeats.", "note": "This is one small glass. Its step scatters from glass to glass by 0.6 to 1.2 V, depending on the layer, so only the mean of many is a prediction. A state's shares are as the DFT code divides it among the atoms, and another division would give other shares.", "zero_of_the_shifts": "The blank only adds HfO₂ to HfO₂, which should shift nothing, yet its vacuum step lies 0.41 ± 0.05 V from that of the stack with no layer, for an unknown cause. So the zero of these shifts is unsure by about that much, and those from the blank were mostly more negative than the measured ones.", "threshold_shift_of_all_cells_V": {"mean": 0.024, "standard_error": 0.073, "cells": 128, "mean_from_the_stack_with_no_layer": 0.434}, "r2SCAN": {"vacuum_step_hafnia_less_silica_eV": -0.649, "slab_gap_eV": 3.757, "highest_filled_state_shares": {"O": 0.94, "Si": 0.0, "Hf": 0.04, "Ta": 0.0, "Al": 0.01}, "lowest_empty_state_shares": {"O": 0.34, "Si": 0.01, "Hf": 0.03, "Ta": 0.62, "Al": 0.0}, "threshold_shift_V": -1.129, "largest_force_left_eV_per_angstrom": 0.068, "dopants": {"Al": {"effective_coordination_number": 4.38, "oxygen_bond_angstrom": 1.816, "share_of_its_oxygens_on_Si": 0.0, "share_of_its_oxygens_on_Hf": 0.62}, "Ta": {"effective_coordination_number": 4.66, "oxygen_bond_angstrom": 1.92, "share_of_its_oxygens_on_Si": 0.38, "share_of_its_oxygens_on_Hf": 0.17}}, "Si_O_Si_bridges": 43, "oxygens_on_one_Si": 10, "O_O_bonds": 0}, "structure_from_the_learned_potentials": {"cell_angstrom": [10.5, 10.5, 30.0], "elements": "O O O Si O O Si Si O O O O O O Si O O Si Si O O O Si O O Si Si Si Si O O O Si Si O O O O O O O O O Si O Si O O O O O O Si Si Si O Si O Si O Si O O Si O Si Si O O O O O O O Hf O O O Hf O O O Hf O O O O Hf Hf Hf O Hf Hf Hf O Hf Hf O Hf O Hf Hf O O O Hf Hf O O O O O Hf O O O Hf O O O Hf Hf O Hf O Hf Hf O O O O O O O O O Hf O O O O O O O O O O O O O O O O Ta Al O Ta Ta Ta O Al Al O Ta Al O O O Al O Al O O O O Ta O O O O", "tags": "001010111011001110000110000011110101011110001100110011000111111100001100212122211211121222112121112111212212211112122212222121111112221122221212111111111111111111111111111111111111", "positions_angstrom": [[1.993, 1.491, 8.662], [4.124, 2.274, 7.265], [1.793, 7.498, 10.102], [9.264, 4.665, 5.741], [8.996, 8.633, 9.685], [5.684, 2.677, 5.234], [4.576, 10.041, 9.272], [1.081, 2.849, 12.142], [8.043, 0.42, 10.279], [8.797, 4.752, 7.295], [7.03, 7.39, 11.172], [9.308, 6.257, 10.973], [2.145, 7.383, 7.725], [10.11, 0.345, 8.417], [5.026, 4.485, 9.812], [0.395, 9.674, 14.289], [3.809, 3.442, 9.412], [0.971, 0.713, 7.655], [4.201, 2.12, 5.659], [4.209, 0.537, 5.297], [8.827, 8.846, 5.75], [2.04, 1.892, 11.237], [8.741, 10.118, 9.014], [0.707, 1.694, 6.372], [6.186, 9.282, 5.73], [2.077, 8.446, 6.492], [9.853, 7.606, 6.06], [4.667, 9.713, 6.118], [2.368, 0.297, 11.304], [4.253, 7.755, 11.653], [5.736, 4.19, 11.236], [6.35, 4.474, 8.781], [0.854, 7.152, 8.69], [6.143, 3.258, 12.503], [7.365, 2.613, 7.364], [7.323, 2.654, 15.692], [4.688, 10.034, 7.706], [3.13, 10.132, 10.004], [7.563, 3.552, 13.241], [0.454, 5.608, 9.14], [6.182, 5.827, 15.134], [10.065, 7.369, 7.687], [2.804, 2.816, 5.086], [7.881, 3.848, 8.282], [5.474, 0.781, 9.794], [6.55, 0.562, 10.976], [1.689, 9.894, 7.097], [1.978, 3.761, 7.363], [4.827, 3.291, 13.441], [4.062, 5.836, 10.028], [3.549, 8.567, 5.817], [7.71, 10.076, 7.754], [3.071, 6.807, 10.927], [9.978, 4.932, 10.249], [2.926, 2.761, 8.232], [8.186, 3.61, 5.068], [1.425, 3.113, 5.978], [5.376, 8.657, 9.579], [8.628, 7.73, 11.033], [6.073, 9.717, 11.84], [5.688, 8.276, 11.11], [2.078, 3.438, 13.268], [6.429, 1.764, 11.964], [2.317, 6.62, 13.847], [9.304, 6.249, 5.324], [7.235, 2.443, 5.742], [7.643, 9.903, 6.143], [7.726, 0.898, 5.452], [8.838, 3.893, 9.617], [0.353, 4.02, 11.268], [0.268, 4.088, 5.407], [0.856, 7.983, 5.509], [8.204, 4.848, 24.88], [9.095, 8.273, 21.333], [1.66, 3.095, 24.504], [9.343, 3.232, 19.347], [8.202, 1.349, 24.876], [0.188, 10.096, 23.118], [9.575, 8.345, 23.405], [4.209, 1.36, 21.261], [6.593, 3.184, 19.189], [0.186, 3.097, 23.117], [8.465, 8.394, 17.72], [1.713, 1.282, 20.659], [8.684, 6.37, 19.138], [2.911, 10.103, 22.921], [4.48, 10.007, 19.369], [1.66, 10.096, 24.506], [1.661, 6.595, 24.5], [6.911, 6.596, 24.508], [10.389, 7.177, 17.573], [2.841, 2.978, 20.835], [4.327, 8.348, 23.402], [2.991, 10.118, 20.8], [2.955, 8.348, 24.872], [8.472, 10.073, 20.62], [7.846, 6.589, 20.872], [7.214, 8.864, 19.499], [6.907, 3.095, 24.504], [2.653, 7.757, 16.747], [7.974, 3.049, 20.734], [10.316, 5.117, 19.356], [0.512, 1.347, 24.932], [2.955, 8.115, 13.977], [2.955, 4.845, 24.87], [9.574, 1.346, 23.405], [9.848, 5.832, 15.972], [5.763, 8.35, 24.932], [5.436, 3.095, 23.114], [7.04, 1.101, 20.541], [1.636, 9.24, 19.744], [5.708, 8.473, 14.4], [5.294, 8.184, 18.891], [2.913, 6.598, 22.916], [8.434, 7.344, 15.778], [5.439, 6.598, 23.118], [4.322, 1.345, 23.404], [0.514, 4.849, 24.93], [6.796, 4.711, 21.138], [8.162, 10.096, 22.921], [6.91, 10.096, 24.504], [9.572, 4.846, 23.405], [8.205, 8.346, 24.878], [5.445, 1.435, 19.311], [0.514, 8.343, 24.931], [5.369, 4.757, 19.683], [1.63, 7.793, 18.483], [9.963, 1.832, 15.927], [3.165, 10.157, 15.377], [3.551, 7.084, 19.14], [9.325, 4.972, 21.258], [8.161, 6.596, 22.922], [0.189, 6.596, 23.11], [5.762, 4.846, 24.929], [9.528, 1.41, 21.177], [1.155, 3.66, 20.098], [4.326, 4.846, 23.4], [5.761, 1.346, 24.931], [2.908, 3.092, 22.917], [2.953, 1.348, 24.88], [3.798, 4.986, 21.138], [8.158, 3.1, 22.92], [3.806, 8.269, 21.359], [5.441, 10.097, 23.112], [5.774, 0.966, 17.482], [0.93, 6.867, 14.726], [0.862, 9.65, 16.983], [3.392, 0.015, 12.534], [5.395, 0.716, 14.56], [0.881, 10.176, 11.557], [3.18, 5.5, 14.685], [8.642, 9.96, 16.653], [4.096, 3.066, 19.294], [3.356, 3.648, 14.666], [6.665, 7.502, 15.484], [8.213, 4.908, 16.782], [8.851, 2.59, 14.439], [9.954, 10.312, 12.894], [6.459, 4.521, 16.371], [0.523, 1.649, 18.149], [0.239, 2.052, 19.873], [2.994, 6.668, 20.906], [9.085, 8.719, 12.248], [4.422, 9.775, 13.983], [0.663, 2.854, 16.826], [6.374, 8.027, 17.187], [0.329, 4.544, 17.36], [4.878, 3.229, 15.99], [10.03, 0.356, 17.312], [9.811, 4.214, 14.676], [5.835, 1.677, 15.934], [9.508, 10.021, 18.953], [2.333, 6.197, 12.27], [1.33, 6.398, 20.044], [2.175, 2.951, 15.932], [1.781, 8.88, 15.547], [5.937, 6.746, 20.121], [8.528, 0.753, 13.728], [5.559, 5.31, 17.79], [10.42, 1.939, 12.875]]}, "structure_after_r2SCAN": {"cell_angstrom": [10.5, 10.5, 30.0], "elements": "O O O Si O O Si Si O O O O O O Si O O Si Si O O O Si O O Si Si Si Si O O O Si Si O O O O O O O O O Si O Si O O O O O O Si Si Si O Si O Si O Si O O Si O Si Si O O O O O O O Hf O O O Hf O O O Hf O O O O Hf Hf Hf O Hf Hf Hf O Hf Hf O Hf O Hf Hf O O O Hf Hf O O O O O Hf O O O Hf O O O Hf Hf O Hf O Hf Hf O O O O O O O O O Hf O O O O O O O O O O O O O O O O Ta Al O Ta Ta Ta O Al Al O Ta Al O O O Al O Al O O O O Ta O O O O", "tags": "001010111011001110000110000011110101011110001100110011000111111100001100212122211211121222112121112111212212211112122212222121111112221122221212111111111111111111111111111111111111", "positions_angstrom": [[1.993, 1.491, 8.662], [4.124, 2.274, 7.265], [1.785, 7.502, 10.098], [9.264, 4.665, 5.741], [9.007, 8.613, 9.662], [5.684, 2.677, 5.234], [4.621, 10.042, 9.265], [1.122, 2.851, 12.108], [8.082, 0.404, 10.276], [8.797, 4.752, 7.295], [7.061, 7.386, 11.173], [9.329, 6.237, 10.952], [2.145, 7.383, 7.725], [10.11, 0.345, 8.417], [5.03, 4.499, 9.793], [0.479, 9.694, 14.205], [3.816, 3.449, 9.402], [0.971, 0.713, 7.655], [4.201, 2.12, 5.659], [4.209, 0.537, 5.297], [8.827, 8.846, 5.75], [2.102, 1.912, 11.209], [8.752, 10.101, 9.004], [0.707, 1.694, 6.372], [6.186, 9.282, 5.73], [2.077, 8.446, 6.492], [9.853, 7.606, 6.06], [4.667, 9.713, 6.118], [2.402, 0.312, 11.268], [4.274, 7.767, 11.596], [5.733, 4.232, 11.222], [6.361, 4.484, 8.769], [0.854, 7.152, 8.69], [6.143, 3.267, 12.463], [7.365, 2.613, 7.364], [7.374, 2.602, 15.642], [4.688, 10.034, 7.706], [3.176, 10.138, 9.984], [7.558, 3.562, 13.201], [0.467, 5.598, 9.116], [6.213, 5.696, 15.001], [10.065, 7.369, 7.687], [2.804, 2.816, 5.086], [7.881, 3.848, 8.282], [5.528, 0.785, 9.749], [6.583, 0.57, 10.946], [1.689, 9.894, 7.097], [1.978, 3.761, 7.363], [4.814, 3.226, 13.376], [4.068, 5.854, 9.972], [3.549, 8.567, 5.817], [7.71, 10.076, 7.754], [3.086, 6.813, 10.89], [9.998, 4.917, 10.227], [2.926, 2.761, 8.232], [8.186, 3.61, 5.068], [1.425, 3.113, 5.978], [5.442, 8.665, 9.556], [8.658, 7.713, 11.017], [6.083, 9.731, 11.808], [5.726, 8.274, 11.09], [2.09, 3.457, 13.244], [6.457, 1.797, 11.887], [2.369, 6.606, 13.806], [9.304, 6.249, 5.324], [7.235, 2.443, 5.742], [7.643, 9.903, 6.143], [7.726, 0.898, 5.452], [8.853, 3.878, 9.603], [0.391, 4.011, 11.228], [0.268, 4.088, 5.407], [0.856, 7.983, 5.509], [7.996, 4.816, 24.72], [8.875, 8.259, 21.167], [1.452, 3.063, 24.344], [9.198, 3.198, 19.176], [7.994, 1.317, 24.716], [-0.02, 10.064, 22.959], [9.367, 8.314, 23.245], [4.052, 1.325, 21.091], [6.439, 3.184, 18.966], [-0.022, 3.066, 22.957], [8.39, 8.375, 17.545], [1.565, 1.24, 20.506], [8.624, 6.422, 18.986], [2.703, 10.071, 22.761], [4.329, 9.958, 19.191], [1.453, 10.064, 24.346], [1.453, 6.563, 24.34], [6.703, 6.564, 24.348], [10.353, 7.173, 17.387], [2.695, 2.938, 20.68], [4.119, 8.316, 23.243], [2.848, 10.072, 20.638], [2.747, 8.316, 24.712], [8.302, 10.059, 20.433], [7.724, 6.538, 20.71], [7.056, 8.94, 19.233], [6.699, 3.063, 24.345], [2.708, 7.759, 16.679], [7.802, 3.029, 20.548], [10.19, 5.071, 19.205], [0.304, 1.315, 24.772], [3.011, 8.098, 13.91], [2.747, 4.813, 24.711], [9.366, 1.314, 23.245], [9.848, 5.825, 15.828], [5.556, 8.318, 24.773], [5.229, 3.063, 22.955], [6.869, 1.104, 20.378], [1.503, 9.15, 19.615], [5.749, 8.364, 14.182], [5.198, 8.162, 18.656], [2.705, 6.566, 22.757], [8.415, 7.289, 15.592], [5.231, 6.566, 22.958], [4.114, 1.313, 23.245], [0.306, 4.817, 24.77], [6.614, 4.68, 20.945], [7.954, 10.064, 22.762], [6.702, 10.064, 24.345], [9.365, 4.815, 23.245], [7.997, 8.314, 24.718], [5.29, 1.408, 19.148], [0.306, 8.312, 24.771], [5.197, 4.766, 19.502], [1.574, 7.717, 18.358], [9.992, 1.798, 15.793], [3.277, 10.122, 15.316], [3.472, 6.975, 19.03], [9.144, 4.931, 21.084], [7.953, 6.564, 22.762], [-0.019, 6.564, 22.951], [5.554, 4.814, 24.77], [9.356, 1.388, 21.012], [0.99, 3.628, 20.008], [4.118, 4.814, 23.241], [5.553, 1.314, 24.771], [2.7, 3.06, 22.758], [2.745, 1.316, 24.72], [3.656, 4.948, 21.001], [7.951, 3.068, 22.761], [3.642, 8.231, 21.212], [5.233, 10.065, 22.952], [5.747, 0.866, 17.364], [0.977, 6.864, 14.651], [0.897, 9.668, 16.879], [3.411, 0.024, 12.503], [5.513, 0.634, 14.459], [0.912, 10.189, 11.471], [3.23, 5.49, 14.652], [8.674, 9.913, 16.463], [3.949, 3.047, 19.13], [3.381, 3.633, 14.633], [6.656, 7.39, 15.301], [8.222, 4.908, 16.716], [8.87, 2.569, 14.344], [10.004, 10.304, 12.827], [6.479, 4.466, 16.32], [0.452, 1.64, 18.04], [0.09, 2.025, 19.752], [2.855, 6.623, 20.779], [9.149, 8.682, 12.224], [4.494, 9.728, 13.88], [0.651, 2.834, 16.724], [6.321, 7.975, 16.965], [0.312, 4.522, 17.242], [4.919, 3.152, 15.914], [10.017, 0.315, 17.196], [9.839, 4.193, 14.566], [5.897, 1.609, 15.843], [9.414, 10.002, 18.811], [2.383, 6.174, 12.23], [1.207, 6.339, 19.901], [2.197, 2.923, 15.884], [1.85, 8.895, 15.479], [5.858, 6.764, 19.921], [8.544, 0.751, 13.599], [5.496, 5.353, 17.626], [10.46, 1.928, 12.808]]}, "run_times": ["melt and quench of 2 cells with the learned potential PET-MAD, 64 runs (180 atoms): 3,320 to 6,117 s each on 4 vCPUs (AMD EPYC, Intel Xeon).", "r²SCAN relaxation, 128 runs (180 atoms): 128 to 906 s each on 16 vCPUs (AMD EPYC, Intel Xeon).", "HSE06 single point, 4 runs (180 atoms): 454 to 671 s each on 16 vCPUs (AMD EPYC)."]}